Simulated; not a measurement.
{"formula": "Ni2(O3)(SO4)", "space_group": "Pmn2_1", "property": "piezoelectric response", "method": {"name": "r²SCAN+U (U = 2.4 eV on Ni), from the Berry phases and stresses of strained cells, the Born charges and the vibrations at Γ, at 0 K, with those charges from Berry phases, and with the electronic permittivity in HSE06, in its magnetic order and averaged over that order's domains", "program": "dft", "known_error": "In our tests of r²SCAN on three crystals like wurtzite, d₃₃ was 2 to 20% from the measured one, and a soft crystal's coefficients, or those whose electrons' and atoms' parts largely cancel, can be much further off; none of those tests was on a magnet."}, "notes": ["Perturbation theory here doesn't take r²SCAN with spin, so the electronic permittivity, on which k² and g rest in part, is HSE06's. In our tests HSE06's electronic permittivity was 5% below the measured one in MnO, and 7 to 25% below PBEsol+U's in four oxides.", "The coefficients are the independent ones of one structural domain, in Voigt's notation, with x along a and y in the plane of a and b. e is for a held strain, and d for a free crystal. Both change sign in the inverted crystal.", "The remaining notes are on the crystal's structure and ground state.", "In our tests on oxides of divalent Mn or Ni, the gap in r²SCAN with a U was mostly too narrow, by up to 1.8 eV.", "r²SCAN+U can choose the wrong magnetic order, or give one to a crystal that really has none."], "structure": {"cell": {"a": 8.008, "b": 6.266, "c": 4.122}, "sites": [["Ni", "4b", 0.1944, 0.1721, 0], ["S", "2a", 0, 0.5928, 0.1722], ["O", "2a", 0, 0.0022, 0.4001], ["O", "2a", 0, 0.3707, 1.0143], ["O", "2a", 0, 0.7576, 0.9254], ["O", "4b", 0.1526, 0.596, 0.3716], ["O", "4b", 0.1546, 0.1009, 0.5102]], "relaxed_in": "r²SCAN+U (U = 2.4 eV on Ni)", "starting_structure": "a calculated one from the Open Quantum Materials Database"}, "values": {"largest_longitudinal_e_C_per_m2": 0.76, "largest_longitudinal_d_pC_per_N": 17.1, "largest_shear_d_pC_per_N": 40.7, "size_of_hydrostatic_d_pC_per_N": 2.0, "largest_longitudinal_g_mV_m_per_N": 190, "largest_thickness_coupling_k2_percent": 5.3, "largest_shear_thickness_coupling_k2_percent": 27.4, "largest_clamped_film_e31f_C_per_m2": 1.0, "largest_harvesting_figure_GPa": 12.0, "e_C_per_m2": {"e15": -0.67, "e24": -0.34, "e31": -0.39, "e32": 0.04, "e33": -0.4}, "d_pC_per_N": {"d15": -40.7, "d24": -6.8, "d31": -2.1, "d32": 3.2, "d33": -3.2}, "elastic_constants_GPa": {"C11": 208, "C12": 70.6, "C13": 59.3, "C22": 123, "C23": 65.5, "C33": 152, "C44": 49.4, "C55": 16.5, "C66": 53.9}}, "ground_state": {"method": "r²SCAN+U", "program": "dft", "energy_above_hull_meV_per_atom": 243, "magnetic_order": "antiferromagnetic"}, "notes_on_the_results": {"notes": ["The longitudinal e is largest in size along (x, y, z) = (0.75, 0.00, 0.66), at −0.76 C/m². Of that, −0.39 comes from the electrons with the atoms held, and −0.37 from the atoms' shifts, to which the vibration at 101 cm⁻¹ (51% O and 44% Ni, by kinetic energy) gives −0.23.", "A plate's most nearly longitudinal thickness vibration has a coupling k² of up to 5.3%, with the plate's normal along (x, y, z) = (0.67, 0.00, 0.74). Along it, the static permittivity with the cell held is 8.2, and the stiffness against stretching is 134 GPa. A shear thickness vibration's k² is up to 27.4%, with the normal along a. Its motion is along (x, y, z) = (0.00, 0.00, 1.00), with an e of 0.67 C/m² in size and a stiffness at zero field of 16.5 GPa. The static permittivity along that normal is 8.2.", "In a film that its substrate holds in the plane, the transverse coefficient e₃₁,f, which is the charge on its faces for a stretch in the plane, is up to 1.00 C/m² in size, with the film's normal along (x, y, z) = (0.93, 0.00, 0.37). With that normal, e₃₁,f is +1.00 C/m² for a stretch along (x, y, z) = (−0.37, 0.00, 0.93), against +0.42 for one across that. Of the +1.00, +0.56 comes from the electrons with the atoms held, and +0.44 from the atoms' shifts, to which the vibration at 101 cm⁻¹ (51% O and 44% Ni, by kinetic energy) gives +0.48. The harvesting figure e₃₁,f²/ε is up to 12.0 GPa, with the normal along (x, y, z) = (0.92, 0.00, 0.40), where the film's relative permittivity is 9.3.", "In size, the largest longitudinal d is 17.1 pC/N, along (x, y, z) = (0.80, 0.00, 0.60). The largest voltage coefficient g of a plate with electrodes on its faces, which is d over the free crystal's permittivity, both along its normal, is 190 mV m/N, along (x, y, z) = (0.77, 0.00, 0.64). The largest shear coefficient of any cut is 40.7 pC/N in size, with the field along a, and the shear in a plane that contains the field. The hydrostatic coefficient, which is the polarisation that an equal pressure on all sides gives, is 2.0 pC/N in size. For a field along the polar axis, in whichever sense gives the larger result, the least of the three principal strain coefficients is −3.2 pC/N.", "For comparison, the crystal was relaxed again and calculated wholly in PBEsol, with a U of 6.2 eV on Ni. Its volume there is the same. Its gap on the k-mesh is then 2.37 eV. That gives a largest longitudinal e of 0.76 C/m² and d of 16.6 pC/N. That relaxation, and any run in PBEsol with phonons or Berry phases, count in this record's times, but not in its values."]}, "run_times": {"this_property": ["r²SCAN+U finite-difference Γ-point phonons with their ground state (40 atoms, 48 k-points, spin-polarised): 41 min on 16 vCPUs (AMD EPYC).", "r²SCAN+U single point with Berry-phase polarisation, 78 runs (40 atoms, spin-polarised): from 30 s (48 k-points) to 1.8 min (4×4×4 k-mesh) on 16 vCPUs, summing to 1.7 h.", "HSE06 single point (40 atoms, 16 k-points, spin-polarised): 97 s on 16 vCPUs (AMD EPYC).", "HSE06 DFPT permittivity and Born charges with their ground state (40 atoms, 16 k-points, further k-points of its own for the field's response, spin-polarised): 8.8 min on 32 vCPUs (AMD EPYC).", "PBEsol+U single point, 2 runs (40 atoms, spin-polarised): 14 s (3×3×3 k-mesh) and 38 s (90 k-points) on 16 vCPUs (AMD EPYC).", "PBEsol+U relaxation (40 atoms, 3×3×3 k-mesh, spin-polarised, 7 steps): 38 s on 16 vCPUs (AMD EPYC).", "PBEsol+U single point with band energies, 2 runs (40 atoms, 90 k-points, spin-polarised): 53 s (bands at 20 k-points) and 81 s (bands at 47 k-points) on 16 vCPUs (AMD EPYC).", "PBEsol+U DFPT Γ-point phonons, permittivity and Born charges with their ground state (40 atoms, 40 k-points, further k-points of its own for the field's response, spin-polarised): 6.8 min on 16 vCPUs (AMD EPYC).", "PBEsol+U single point with Berry-phase polarisation, 9 runs (40 atoms, 48 k-points, spin-polarised): 22 to 35 s each on 16 vCPUs (AMD EPYC), summing to 4.2 min.", "Together these used 47 vCPU-hours."]}}